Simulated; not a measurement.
{"formula": "NbVTe4", "space_group": "P2/m", "property": "magnetic moments under pressure", "method": {"name": "r²SCAN+rVV10, from cells of slightly less and more volume with the shape and atoms relaxed, at 0 K", "program": "dft", "known_error": "In our tests of r²SCAN on three strongly magnetic metals, the net moment's fall with pressure was within 12% of the measured one in two of them, but three times too small in YFe₂, and in 29 crystals whose d ln m/d ln V was 1 or more, another meta-GGA found no magnetic order in half, and typically differed by a factor of two in the rest."}, "notes": ["Its molecules, chains or layers are only weakly bound to one another, so the modulus, and any slope per GPa, is rough.", "The values leave out spin–orbit coupling.", "The remaining notes are on the crystal's structure and ground state.", "r²SCAN+rVV10 can give a metal moments that are too large, or that the real one lacks, and can choose the wrong order."], "caution": "The crystal's structure or ground state is in some doubt; see the notes after the results.", "values": {"log_moment_slope_with_log_volume": 0.41, "hydrostatic_bulk_modulus_GPa": 28.7}, "structure": {"cell": {"a": 6.394, "b": 7.294, "c": 8.26, "beta": 121.65}, "sites": [["Nb", "1a", 0, 0, 0], ["Nb", "1b", 0, 0.5, 0], ["V", "2j", 0.5, 0.2706, 0], ["Te", "2m", 0.4934, 0, 0.7599], ["Te", "2n", 0.4911, 0.5, 0.7408], ["Te", "4o", 0.0025, 0.251, 0.7452]], "relaxed_in": "r²SCAN+rVV10", "starting_structure": "a calculated one from the Alexandria database"}, "ground_state": {"method": "r²SCAN+rVV10", "program": "dft", "energy_above_hull_meV_per_atom": 62, "magnetic_order": "antiferromagnetic", "kind_of_order_is_decided_in_this_method": false}, "notes_on_the_results": {"notes": ["With 2% less and more volume (steps of 0.02 in ln V), and the shape and atoms relaxed, in the same magnetic order, the pressure changes by +0.63 and −0.52 GPa, which is a bulk modulus of 28.7 GPa. Each 1% of volume changes a by 0.21%, b by 0.19% and c by 0.49%, and the angles too.", "The integral of the spin density's size, which is 0.43 μB per atom, changes by −0.87% when squeezed and by +0.78% when stretched, so d ln m/d ln V is 0.41.", "The remaining notes are on the crystal's structure and ground state.", "The crystal's relaxation began in space group P2/m with 6 atoms in the primitive cell, and didn't keep that symmetry.", "The magnetic order is undecided, since the lowest states are too close to rank with confidence.", "The pattern of the opposed spins is in doubt, since the order that was lowest in rougher runs seems to lack a change of structure by which the ground state gained.", "Against the structure on which the magnetic orders were first compared, the lowest one's relaxation shifts atoms by up to 0.15 Å."]}, "run_times": {"this_property": ["r²SCAN+rVV10 relaxation in a fixed cell, 9 runs (24 atoms, 144 k-points, spin-polarised): from 67 s (1 step) to 3.4 min (4 steps) on 16 vCPUs (AMD EPYC), summing to 22 min."]}}